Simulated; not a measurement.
{"formula": "Ag2SnF7", "space_group": "C2/c", "property": "Mössbauer parameters", "of": {"nucleus": "119Sn"}, "method": {"name": "r²SCAN", "program": "dft", "known_error": "In our tests its isomer shifts missed 27 measured ones by 0.12 mm/s on average, and its splittings were typically a quarter off, and too large for tin(II)."}, "notes": ["The parameters are for atoms at rest. Velocities are for the γ ray of 23.87 keV. The splitting has the sign of eQVzz, for the excited level's tabulated quadrupole moment Q of −132 mb (Stone, IAEA, INDC(NDS)-0833, 2021).", "The hyperfine field rests on the calculated magnetic order, leaves out its orbital and dipolar parts, and isn't given as a value. At Sb in Pd₂MnSb it was 15% too large (Phys. Rev. C 13, OSTI 7362589).", "The isomer shift is against CaSnO₃ or SnO₂, from the density at the nucleus by a straight line that is fitted to the measured shifts of 27 sites. How well it ranks similar crystals hasn't been tested.", "Spin–orbit coupling is left out, which can move the gradients at and beside Sn. In our tests it moved some heavy elements' by next to nothing, and Bi's in Bi₂Se₃ by over half.", "The gradients are those of the magnetic state, whose order, uneven filling of the orbitals or slight distortion can give a site a gradient or an asymmetry that the structure's symmetry forbids.", "The remaining notes are on the crystal's structure and ground state.", "r²SCAN can choose the wrong magnetic order, or give one to a crystal that really has none."], "caution": "The crystal's structure or ground state is in some doubt; see the notes after the results.", "values": {"sites": {"Sn": {"isomer_shift_mm_per_s": -0.26, "quadrupole_splitting_mm_per_s": 0.64, "Vzz_1e21_V_per_m2": -7.48, "asymmetry": 0.4, "Vzz_axis": "at 22° to its shortest bond (to F)", "contact_hyperfine_field_T": null}}}, "structure": {"cell": {"a": 11.772, "b": 6.48, "c": 8.548, "beta": 124.18}, "sites": [["Ag", "8f", 0.1929, 0.0708, 0.2923], ["Sn", "4e", 0, 0.6336, 0.25], ["F", "4e", 0, 0.9729, 0.25], ["F", "8f", 0.1423, 0.2989, 0.0184], ["F", "8f", 0.1311, 0.3923, 0.3306], ["F", "8f", 0.1192, 0.2778, 0.6569]], "relaxed_in": "r²SCAN", "starting_structure": "a calculated one from the Alexandria database"}, "ground_state": {"method": "r²SCAN", "program": "dft", "energy_above_hull_meV_per_atom": 28, "magnetic_order": "ferromagnetic", "kind_of_order_is_decided_in_this_method": false}, "notes_on_the_results": {"notes": ["At Sn the calculation gives a contact hyperfine field of −5.2 T, counted as positive along the crystal's net spin moment.", "By Löwdin's projections, Sn's valence shell holds 0.74 s and 1.24 p electrons, of which the p orbital along the axis of Vzz holds 0.42 electrons, and the two across it 0.41 each on average. These counts move charge from anions to cations, so they compare only between sites with like neighbours, and to about 0.03 electron. In our tests an imbalance of under 0.2 electron followed the gradient poorly. In a few test crystals an s electron was worth about +3.6 mm/s of shift, and a p electron −0.4.", "The remaining notes are on the crystal's structure and ground state.", "The magnetic order is undecided, since the lowest states are too close to rank with confidence.", "The gap depends on the order: in r²SCAN and on the same k-points, another state, with opposed spins and no net moment, has a gap that is 0.06 eV wider.", "Without a U, the gap in r²SCAN of a compound with moments on an open d shell can be several times too narrow."]}, "run_times": {"this_property": ["r²SCAN single point with electric field gradients (20 atoms, 192 k-points, spin-polarised): 31 s on 16 vCPUs (AMD EPYC).", "r²SCAN single point (20 atoms, 192 k-points, spin-polarised): 43 s on 16 vCPUs (AMD EPYC).", "Together these used 20 vCPU-minutes."]}}